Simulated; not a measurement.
{"formula": "RbLi2Br3", "space_group": "Immm", "property": "electric field gradients and quadrupole couplings", "method": {"name": "r²SCAN+rVV10", "program": "dft", "known_error": "In our tests on 74 crystals, 83 quadrupole couplings of various elements lay typically 10% from the measured ones, and within 25% four times in five, though small ones can be far off."}, "notes": ["The gradients are for atoms at rest. Vzz is the tensor's principal value of largest size. A coupling is the size of eQVzz/h, for the isotope's tabulated quadrupole moment Q (Stone, IAEA, INDC(NDS)-0833, 2021). A site's number counts its element's sites in the structure's order.", "The remaining notes are on the crystal's structure and ground state.", "The gap of a halide in r²SCAN+rVV10 is typically 25 to 35% too narrow, by our tests."], "structure": {"cell": {"a": 4.346, "b": 5.566, "c": 13.336}, "sites": [["Rb", "2a", 0, 0, 0], ["Li", "4i", 0, 0, 0.3092], ["Br", "2c", 0.5, 0.5, 0], ["Br", "4j", 0.5, 0, 0.2057]], "relaxed_in": "r²SCAN+rVV10", "starting_structure": "a calculated one, made by putting other elements into a structure from the Materials Project or the Crystallography Open Database and relaxing it with the learned potential PET-OMat"}, "values": {"sites": {"Rb": {"Vzz_1e21_V_per_m2": 0.86, "asymmetry": 0.09, "isotope": "87Rb", "quadrupole_coupling_size_MHz": 2.78, "highest_NQR_line_MHz": 1.39}, "Li": {"Vzz_1e21_V_per_m2": 0.028, "asymmetry": 0.52, "isotope": "7Li", "quadrupole_coupling_size_MHz": 0.027, "highest_NQR_line_MHz": 0.014}, "Br1": {"Vzz_1e21_V_per_m2": 7.41, "asymmetry": 0.2, "Vzz_axis": "along c (towards a neighbouring Li)", "isotope": "79Br", "quadrupole_coupling_size_MHz": 55.3, "highest_NQR_line_MHz": 27.8}, "Br2": {"Vzz_1e21_V_per_m2": 2.61, "asymmetry": 0.04, "Vzz_axis": "along a", "isotope": "79Br", "quadrupole_coupling_size_MHz": 19.5, "highest_NQR_line_MHz": 9.74}}}, "ground_state": {"method": "r²SCAN+rVV10", "program": "dft", "energy_above_hull_meV_per_atom": 6, "magnetic_order": "none"}, "notes_on_the_results": {"notes": ["By Löwdin's projections, Br1's p orbital along the axis of Vzz holds 1.89 electrons, and the two across it 1.94 each on average; Br2's p orbital along the axis of Vzz holds 1.91 electrons, and the two across it 1.92 each on average. These counts move charge from anions to cations, so they compare only between sites with like neighbours, and to about 0.03 electron. In our tests an imbalance of under 0.2 electron followed the gradient poorly."]}, "run_times": {"this_property": ["r²SCAN+rVV10 single point with electric field gradients (6 atoms, 240 k-points): 11 s on 4 vCPUs (Intel Xeon).", "r²SCAN+rVV10 single point (6 atoms, 240 k-points): 10 s on 4 vCPUs (Intel Xeon).", "Together these used 84 vCPU-seconds."]}}